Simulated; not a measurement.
{"formula": "BaHgS2", "space_group": "Pmc2_1", "property": "relaxed structure and ground state", "method": {"name": "r²SCAN+rVV10", "program": "dft", "spin_orbit_shift_from": {"band gap": "r²SCAN+rVV10+SOC", "formation energy": "r²SCAN+rVV10+SOC"}, "in_general": "The crystal is relaxed with density functional theory in a plane-wave PAW code, using r²SCAN+rVV10, with spin. That is r²SCAN, a meta-GGA functional, with the nonlocal rVV10 term for dispersion forces. DFT starts from a learned potential's guess (PET-MAD or PET-OMat) where that lies near the starting structure, and from the starting structure too where the guess goes far. A few collinear magnetic orders are tried wherever a moment survives, and the relaxation keeps the starting symmetry unless such an order lowers it. All this is at 0 K, for perfectly ordered crystals, without zero-point energy, spin–orbit coupling or a Hubbard U."}, "values": {"volume_Å3_per_atom": 27.78, "density_g_per_cm3": 6.01, "formation_energy_eV_per_atom": -1.403, "cohesive_energy_eV_per_atom": 3.68, "band_gap_eV": 1.44, "least_direct_gap_eV": 1.49, "formation_energy_with_spin_orbit_eV_per_atom": -1.41, "band_gap_with_spin_orbit_eV": 1.43, "magnetic_order": "none"}, "structure": {"cell": {"a": 4.218, "b": 14.363, "c": 7.337}, "sites": [["Ba", "2a", 0, 0.1015, 0], ["Ba", "2a", 0, 0.3911, 0.3221], ["Hg", "2b", 0.5, 0.142, 0.5035], ["Hg", "2b", 0.5, 0.3523, 0.8395], ["S", "2a", 0, 0.2234, 0.6155], ["S", "2b", 0.5, 0.0159, 0.2745], ["S", "2b", 0.5, 0.262, 0.1067], ["S", "2b", 0.5, 0.4688, 0.6142]], "relaxed_in": "r²SCAN+rVV10", "starting_structure": "a measured one from the Crystallography Open Database", "before_relaxation": {"space_group": "Pmc2_1", "cell": {"a": 4.217, "b": 14.409, "c": 7.335}, "sites": [["Ba", "2a", 0, 0.102, 0], ["Ba", "2a", 0, 0.391, 0.3233], ["Hg", "2b", 0.5, 0.1409, 0.5019], ["Hg", "2b", 0.5, 0.351, 0.8359], ["S", "2a", 0, 0.222, 0.6129], ["S", "2b", 0.5, 0.0164, 0.2757], ["S", "2b", 0.5, 0.2628, 0.1047], ["S", "2b", 0.5, 0.4682, 0.6138]]}}, "measured": ["Measured at an unlisted temperature: a = 4.217 Å, b = 14.409 Å and c = 7.335 Å (Wu et al., Inorganic Chemistry, 2015; COD 4342638). The relaxed volume is 0.3% smaller. In the measured cell, the relaxed fractional coordinates put every atom within 0.03 Å of its measured place."], "notes_on_the_results": {"notes": ["Relaxed BaHgS₂: space group Pmc2_1, 16 atoms in the primitive cell, 27.78 Å³ per atom, 6.01 g/cm³", "Neighbours: Ba1 has 7 S at 3.16 to 3.32 Å. Ba2 has 7 S at 3.21 to 3.29 Å. Hg1 has 4 S (1 at 2.47, 2 at 2.55 and 1 at 3.02 Å) [HgS₄, with angles of 84, 98, 112 and 124°; 1 more S at 3.38 Å]. Hg2 has 5 S (2 at 2.35, 2 at 3.25 and 1 at 3.27 Å, the nearest two 168° apart). S1 has 4 Hg (2 at 2.55 and 2 at 3.25 Å, the nearest two 112° apart) and 2 Ba at 3.23 and 3.32 Å. S2 and S4 have 2 Hg (1 at 2.35 to 2.47 and 1 at 3.02 to 3.27 Å) and 4 Ba at 3.16 to 3.29 Å. S3 has 1 Hg at 2.35 Å and 4 Ba at 3.22 Å. The shortest Hg–Hg distance is 3.90 Å.", "Formation energy: −1.403 eV per atom, from bcc Ba (space group Im-3m), solid Hg (space group R-3m) and orthorhombic S₈ (space group Fddd).", "Magnetism: no moments survive from a start with parallel spins.", "Band gap (r²SCAN+rVV10): 1.44 eV, indirect, from a point near k = (0.05, 0, 0) to the zone-boundary point k = (0, 0.5, 0). At their nearest, the two edges' k-points lie 0.23 Å⁻¹ apart. The least direct gap is 1.49 eV, at the zone-boundary point k = (0, 0.5, 0). Here k is in the reciprocal axes of the conventional cell.", "Band gap in r²SCAN+rVV10, with spin–orbit coupling: 1.43 eV, against 1.44 eV without it. With it the least direct gap is 1.47 eV.", "In r²SCAN+rVV10 the coupling lowers the formation energy by 0.007 eV per atom, to −1.410."]}, "run_times": {"this_calculation": ["r²SCAN+rVV10 single point, 3 runs (16 atoms): from 11 s (12 k-points) to 66 s (84 k-points) on 4 vCPUs, summing to 1.7 min.", "r²SCAN+rVV10 relaxation (16 atoms, 24 k-points, 6 steps): 9 s on 16 vCPUs (AMD EPYC).", "r²SCAN+rVV10 single point with band energies (16 atoms, 24 k-points, bands at 44 k-points): 13 s on 16 vCPUs (AMD EPYC).", "r²SCAN+rVV10 single point with band energies, 2 runs (16 atoms, 24 k-points): 18 s (bands at 8 k-points) and 18 s (bands at 7 k-points) on 4 vCPUs (AMD EPYC).", "r²SCAN+rVV10+SOC single point with band energies (16 atoms, 12 k-points, bands at 11 k-points): 16 s on 16 vCPUs (AMD EPYC).", "Together these used 19 vCPU-minutes."]}}